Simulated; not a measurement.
{"formula": "AgAlGe2O6", "space_group": "C2/c", "property": "point defect", "of": {"defect": "Si on Al's site"}, "method": {"name": "HSE06 supercell at one k-point, with the atoms held where r²SCAN left them after a search in PBEsol, and corrected for its size", "program": "VASP 6.6.1, with our DFT code for the band gap and the permittivities, and pydefect 0.10.1 for the correction"}, "notes": ["Charges from +1 to −1 were calculated, in a supercell of 80 atoms whose images lie 10.2 Å apart. There, at one mean-value k-point, away from Γ, VASP relaxed eleven defect structures with PBEsol, and then, with r²SCAN, the best at each charge that the defect held. A relaxation stops, often at its first step in the second functional, once it is predicted to gain under 4 meV more in the first or 8 meV in the second, and that gain is counted. One that runs out of steps may have up to 50 meV left. The size correction (after Kumagai and Oba) uses a static permittivity of 6.1 to 8.9 by axis.", "Only the nearest neighbours are listed, so longer bonds may be left out.", "The remaining notes are on the crystal's structure and ground state.", "r²SCAN puts Cu's and Ag's filled d levels too high, so such a compound's gap is typically 0.8 to 1.5 eV too narrow, and can close."], "caution": "Some of these results are doubtful; see the notes after them.", "values": {"host_band_gap_eV": 3.24, "stable_charges": null, "transition_levels": [{"charges": "+1/-1", "above_valence_band_eV": null, "below_conduction_band_eV": null}]}, "structure": {"cell": {"a": 9.997, "b": 10.932, "c": 5.432, "beta": 112.04}, "sites": [["Ag", "4e", 0, 0.0978, 0.25], ["Al", "4e", 0, 0.7855, 0.25], ["Ge", "8f", 0.1907, 0.417, 0.1875], ["O", "8f", 0.0928, 0.2894, 0.045], ["O", "8f", 0.1233, 0.1125, 0.6932], ["O", "8f", 0.1537, 0.4577, 0.4688]], "relaxed_in": "r²SCAN", "starting_structure": "a calculated one from the Alexandria database"}, "ground_state": {"method": "r²SCAN", "program": "our DFT code", "energy_above_hull_meV_per_atom": 75, "magnetic_order": "none"}, "notes_on_the_results": {"notes": ["VASP then ran HSE06 on two of the defect's structures and on the perfect cell, with the atoms held. Those are the states that were stable in r²SCAN or might become so, and the hybrid hasn't tested any other charge. The valence-band top is the perfect cell's highest level, moved by r²SCAN's step from its k-point to the true top, and the gap of 3.2 eV is HSE06's by our DFT code.", "As the Fermi level rises through the gap, the defect's charge seems to go from +1 to −1. (+1/−1) isn't settled: at a charge of 0, the search for a trapped electron found only one that has at most a quarter of its orbital on any one atom, and whose depth this method can't give. Whatever that state's energy, the charges +1 and −1 cross 3.04 eV above the valence-band top and 0.19 eV below the conduction-band bottom, so the donor level is at least that deep. The charge of −1 may not be stable at all, since the state at a charge of 0 may lie lower.", "Counting from the valence-band top, the study from r²SCAN's energies, in the same gap, has (+1/−1) unsettled at 2.87 eV.", "At a charge of +1, it has 4 O at 1.62 to 1.65 Å, where Al had 4 O at 1.73 to 1.77 Å. At a charge of −1, it has 4 O at 1.59 to 1.67 Å, where Al had 4 O at 1.73 to 1.77 Å, and lies 0.3 Å off the site, and 2 O atoms have moved 0.8 to 1.0 Å off their sites.", "At a charge of −1 the extra electrons spread widely from each of the search's usual starting structures that settled in PBEsol, whose conduction band lies too low. So four distorted starting structures were relaxed again at a k-point where that band lies 0.79 eV higher. The lowest structure that kept those electrons localised was relaxed in r²SCAN at the usual k-point, and kept them there too.", "HSE06 often makes so wide a gap too narrow, by a few tenths of an eV or, in the widest, by over 2 eV, so levels may lie further from one edge or both than is given, and one just inside the true gap may be missed."], "on_the_method": {"known_error": "Twenty donors' levels were 0.13 eV from measured ones on average, but the eight deeper than 0.1 eV were 0.3 off and the worst 1.2."}}, "run_times": {"this_property": ["Our DFT code, r²SCAN single point (20 atoms, 36 k-points): 11 s on 4 vCPUs (AMD EPYC).", "Our DFT code, HSE06 single point with band energies (20 atoms, 36 k-points, bands at 1 k-point): 84 s on 16 vCPUs (AMD EPYC).", "Our DFT code, r²SCAN single point with band energies (20 atoms, 75 k-points, bands at 4 k-points): 15 s on 4 vCPUs (AMD EPYC).", "Our DFT code, r²SCAN DFPT Γ-point phonons, permittivity and Born charges with their ground state (20 atoms, 60 k-points, further k-points of its own for the field's response): 91 s on 16 vCPUs (AMD EPYC).", "pydefect, finite-size charge corrections, 17 runs: 2 to 4 s each on 4 vCPUs (AMD EPYC), summing to 38 s.", "Its runs, timed or not, include those on the perfect crystal, and the semilocal search for the defect's structures."]}}